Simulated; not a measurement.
{"formula": "Sb2Te2S", "space_group": "R-3m", "property": "one free layer's structure and bands, and the energy to peel it off the crystal", "method": {"name": "r²SCAN+rVV10, with HSE06 for the gap that is marked so", "program": "dft", "known_error": "In our tests its exfoliation energies lay within the wide scatter of measurements for three crystals and 35% under the one measurement for a fourth, the gaps of 11 monolayers were on average a fifth narrower than tunnelling spectra give on a substrate (which itself narrows them), and the ionisation energies of three dichalcogenides were within 0.15 eV of the usual values on a substrate, so that with the narrow gaps their affinities came out 0.4 to 0.6 eV too large, while wide-gap BN's ionisation energy was 1.5 eV too small. Those tests were all without HSE06."}, "notes": ["The layer's other figures leave out spin–orbit coupling.", "The shortest contact between the crystal's layers is Te–Te.", "The layer was relaxed with about 14 Å of vacuum between its images, keeping its symmetry, and wasn't tested for distortions or unstable vibrations. Its cell is converged to about 0.3% by its stress, with any steps made between relaxations in fixed cells.", "The space group and the ground state are the bulk crystal's, as are the sizes of the errors in the later notes, though their warnings about the method hold for the layer too.", "The remaining notes are on the crystal's structure and ground state.", "Without spin–orbit coupling, a narrow gap in r²SCAN+rVV10 of a compound of Sb, Te, Hg or Tl can be too wide as well as too narrow.", "With spin–orbit coupling a gap in r²SCAN+rVV10 is usually too narrow, so it needn't be nearer the real one than the gap without."], "caution": "Some of these results are doubtful; see the notes after them.", "structure": {"free_layer": {"layer_group_in_its_standard_setting": "p-3m1", "cell": {"a": 4.145, "b": 4.145, "gamma": 120.0}, "columns": ["element", "x", "y", "height_Å"], "atoms": [["Sb", 0.6667, 0.3333, -1.673], ["Sb", 0.3333, 0.6667, 1.673], ["Te", 0.3333, 0.6667, -3.417], ["Te", 0.6667, 0.3333, 3.417], ["S", 0.0, 0.0, 0.0]], "relaxed_in": "r²SCAN+rVV10"}, "bulk_crystal": {"cell": {"a": 4.156, "c": 30.057}, "sites": [["Sb", "6c", 0, 0, 0.3887], ["Te", "6c", 0, 0, 0.22], ["S", "3a", 0, 0, 0]], "relaxed_in": "r²SCAN+rVV10", "starting_structure": "a calculated one from the Alexandria database"}}, "values": {"exfoliation_energy_meV_per_Å2": 19.4, "exfoliation_energy_meV_per_atom": 58, "layer_band_gap_eV": 0.94, "layer_gap_is_direct": false, "layer_least_direct_gap_eV": 1.14, "layer_valence_top_at": "a point 0.1 of the way from Γ to K", "layer_conduction_bottom_at": "Γ", "layer_band_gap_hse06_eV": 1.15, "layer_band_gap_with_spin_orbit_eV": 0.67, "layer_ionisation_energy_eV": 5.13, "layer_electron_affinity_eV": 4.18, "layer_magnetic_order": "none", "layer_thickness_between_outermost_nuclei_Å": 6.83, "layer_strain_when_freed_percent": -0.2, "layer_spacing_in_the_crystal_Å": 10.02, "shortest_contact_between_layers_Å": 4.0}, "ground_state": {"method": "r²SCAN+rVV10", "program": "dft", "energy_above_hull_meV_per_atom": 2, "magnetic_order": "none"}, "notes_on_the_results": {"notes": ["Where the edges lie is less sure than the gap, since other valleys may come close.", "In HSE06, by the DFT code, at the same positions and without spin–orbit coupling, the layer's gap is 1.15 eV, indirect by 0.21 eV. The crystal's gap in HSE06 is 0.46 eV.", "In the DFT code's r²SCAN+rVV10, the layer's gap is 0.67 eV with spin–orbit coupling and 0.94 eV without."]}, "run_times": {"this_property": ["r²SCAN+rVV10 single point, 8 runs (5 atoms): from 6 s (64 k-points, cell with vacuum) to 18 s (256 k-points) on 4 vCPUs, summing to 93 s.", "r²SCAN+rVV10 relaxation in a fixed cell, 3 runs (5 atoms, 64 k-points, cell with vacuum): from 15 s (3 steps) to 55 s (6 steps) on 4 vCPUs (AMD EPYC), summing to 88 s.", "r²SCAN+rVV10 single point with band energies, 6 runs (5 atoms, 64 k-points, cell with vacuum): from 7 s (bands at 19 k-points) to 23 s (bands at 72 k-points) on 4 vCPUs, summing to 80 s.", "HSE06 single point with band energies, 3 runs (5 atoms): from 35 s (100 k-points, bands at 3 k-points) to 1.9 min (98 k-points, bands at 6 k-points, cell with vacuum) on 16 vCPUs, summing to 3.1 min.", "r²SCAN+rVV10+SOC single point with band energies, 2 runs (5 atoms, 36 k-points, cell with vacuum): 11 s (bands at 11 k-points) and 30 s (with a search for the band edges) on 16 vCPUs (AMD EPYC).", "Together these used 77 vCPU-minutes."]}}